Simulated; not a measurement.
{"formula": "La2Cu2O2TeS", "space_group": "P4mm", "property": "point defect", "of": {"defect": "Te vacancy"}, "method": {"name": "DD-RSH-CAM supercell at one k-point, with the atoms held where r²SCAN left them after a search in PBEsol, and corrected for its size", "program": "VASP 6.6.1, with our DFT code for the band gap and the permittivities, and pydefect 0.10.1 for the correction", "known_error": "Seven anion vacancies' levels were 0.2 eV from measured ones on average."}, "notes": ["Charges from +2 to 0 were calculated, in a supercell of 64 atoms whose images lie 11.5 Å apart. There, at one mean-value k-point, away from Γ, VASP relaxed six defect structures with PBEsol, and then, with r²SCAN, the best at each charge that the defect held. A relaxation stops, often at its first step in the second functional, once it is predicted to gain under 4 meV more in the first or 8 meV in the second, and that gain is counted. One that runs out of steps may have up to 50 meV left. The size correction (after Kumagai and Oba) uses a static permittivity of 17 to 23 by axis.", "The remaining notes are on the crystal's structure and ground state.", "r²SCAN puts Cu's and Ag's filled d levels too high, so such a compound's gap is typically 0.6 to 1.1 eV too narrow, and can close.", "With spin–orbit coupling a gap in r²SCAN is usually too narrow, so it needn't be nearer the real one than the gap without."], "caution": "Some of these results are doubtful; see the notes after them.", "structure": {"cell": {"a": 4.075, "c": 9.011}, "sites": [["La", "1a", 0, 0, 0], ["La", "1b", 0.5, 0.5, 0.2725], ["Cu", "2c", 0.5, 0, 0.6798], ["O", "2c", 0.5, 0, 0.1371], ["Te", "1a", 0, 0, 0.488], ["S", "1b", 0.5, 0.5, 0.8194]], "relaxed_in": "r²SCAN", "starting_structure": "a calculated one from the Open Quantum Materials Database"}, "values": {"host_band_gap_eV": 2.59, "stable_charges": null, "transition_levels": [{"charges": "+2/0", "above_valence_band_eV": 0.68, "below_conduction_band_eV": 1.91}]}, "ground_state": {"method": "r²SCAN", "program": "our DFT code", "energy_above_hull_meV_per_atom": 25, "magnetic_order": "none"}, "notes_on_the_results": {"notes": ["VASP then ran DD-RSH-CAM on three of the defect's structures and on the perfect cell, with the atoms held. Those are the states that were stable in r²SCAN or might become so, and the hybrid hasn't tested any other charge. The valence-band top is the perfect cell's highest level, moved by r²SCAN's step from its k-point to the true top, and the gap of 2.6 eV is DD-RSH-CAM's by our DFT code. These values leave out spin–orbit coupling, which narrows the ground state's gap by 0.13 eV. DD-RSH-CAM's share of exact exchange falls from 100% at short range to 14% at long range, which is the inverse of the crystal's electronic permittivity, and is half way between at 0.4 Å. In our tests DD-RSH-CAM gives Cu₂O its measured gap, but makes those of CuCl, CuBr and CuI 0.5 to 0.8 eV too wide.", "The study in r²SCAN has these doubts. A separate search, for the crystal's doping limits, found this defect lower, with a formation energy at the valence-band top of 3.86 eV at a charge of −1, 5.85 eV at −2 and 8.14 eV at −3. So which charges are stable isn't settled, nor is any level or energy that this undercuts. The hybrid ran only on its structures, so a level beside a charge of −1, −2 and −3 isn't settled here either.", "As the Fermi level rises through the gap, the defect's charge seems to go from +2 to 0. (+2/0) lies 0.68 eV above the valence-band top and 1.91 eV below the conduction-band bottom. It takes more than one electron at once, but there the charge +1 lies 0.01 eV higher, so near that a negative U isn't shown. No negative state was found to be stable in the gap.", "Counting from the valence-band top, the study from r²SCAN's energies, in HSE06's gap of 2.3 eV, has (+2/0) at 0.43 eV. That puts (+2/0) 1.87 eV below HSE06's conduction-band bottom.", "At a charge of +2, its 4 nearest Cu (at first 2.67 Å away) move about 0.35 Å outwards. At a charge of 0, its 4 nearest Cu (at first 2.67 Å away) move about 0.4 Å inwards.", "Much of the conduction-band bottom lies on La, whose 4f levels r²SCAN misplaces, so the defect's levels are less sure than usual. No run was made at a negative charge, since the search stops where PBEsol shows no level of the defect's own for more electrons, so such a state isn't ruled out."]}, "run_times": {"this_property": ["Our DFT code, r²SCAN DFPT permittivity and Born charges with their ground state (8 atoms, 100 k-points, 324-point k-mesh for the density and further k-points of its own for the field's response): 74 s on 4 vCPUs (AMD EPYC).", "Our DFT code, RPA@r²SCAN dielectric matrix at one q-point with its ground state (8 atoms, 4 k-points, 1,343 empty bands, 150 eV screening cutoff): 19 s on 16 vCPUs (AMD EPYC).", "Our DFT code, DD-RSH-CAM single point (8 atoms, 64 k-points): 52 s on 16 vCPUs (Intel Xeon).", "Our DFT code, DD-RSH-CAM's screened stand-in single point with band energies (8 atoms, 64 k-points, bands at 1 k-point): 54 s on 16 vCPUs (AMD EPYC).", "Our DFT code, r²SCAN single point (8 atoms, 64 k-points): 10 s on 4 vCPUs (AMD EPYC).", "Our DFT code, HSE06 single point with band energies (8 atoms, 64 k-points, bands at 1 k-point): 45 s on 16 vCPUs (AMD EPYC).", "Our DFT code, r²SCAN single point with band energies (8 atoms, 128 k-points, bands at 4 k-points): 12 s on 4 vCPUs (AMD EPYC).", "Our DFT code, r²SCAN DFPT Γ-point phonons, permittivity and Born charges with their ground state (8 atoms, 100 k-points, 324-point k-mesh for the density and further k-points of its own for the field's response): 37 s on 16 vCPUs (AMD EPYC).", "pydefect, finite-size charge corrections, 8 runs: 2 s each on 4 vCPUs, summing to 16 s.", "Its runs, timed or not, include those on the perfect crystal, and the semilocal search for the defect's structures."]}}